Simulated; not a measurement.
{"formula": "RuAsTe", "space_group": "P2_1/c", "property": "point defect", "of": {"defect": "Ru vacancy"}, "method": {"name": "r²SCAN supercell at one k-point, searched from several starting structures in PBEsol, corrected for its size, and set against HSE06's band edges", "program": "VASP 6.6.1, with our DFT code for the band edges and the permittivity, and pydefect 0.10.1 for the correction"}, "notes": ["Charges from +2 to −4 were calculated, in a supercell of 48 atoms whose images lie 9.5 Å apart. There, at one mean-value k-point, away from Γ, VASP relaxed 21 defect structures with PBEsol, and then, with r²SCAN, the best at each charge that the defect held. A relaxation stops, often at its first step in the second functional, once it is predicted to gain under 4 meV more in the first or 8 meV in the second, and that gain is counted. One that runs out of steps may have up to 50 meV left. The size correction (after Kumagai and Oba) uses a static permittivity of 23 to 28 by axis.", "Two or more of the vacancy's holes can bond the anions around it in many ways, and the search began from few of those. In our tests on cations' vacancies a wider one lowered some states by over 1 eV, and changed the stable charges of 25 of 38, mostly by adding a positive one low in the gap. So at the charges that hold that many holes the energy may be too high, and a stable charge or a level may be missing or wrong."], "caution": "Some of these results are doubtful; see the notes after them.", "structure": {"cell": {"a": 6.396, "b": 6.327, "c": 6.439, "beta": 113.39}, "sites": [["Ru", "4e", 0.215, 0.009, 0.2056], ["As", "4e", 0.1462, 0.1436, 0.8309], ["Te", "4e", 0.344, 0.6247, 0.134]], "relaxed_in": "r²SCAN", "starting_structure": "a calculated one from the Materials Project"}, "values": {"host_band_gap_eV": 1.64, "stable_charges": [1, 0, -1, -2], "further_charges_may_be_stable": true, "transition_levels": [{"charges": "+1/0", "above_valence_band_eV": null, "below_conduction_band_eV": null}, {"charges": "0/-1", "above_valence_band_eV": 0.81, "below_conduction_band_eV": 0.83}, {"charges": "-1/-2", "above_valence_band_eV": 1.04, "below_conduction_band_eV": 0.6}], "formation_energy_with_fermi_level_at_valence_band_top_eV": {"+1": null, "0": 2.07, "-1": 2.88, "-2": 3.91, "-3": 5.74, "-4": 7.73}, "formation_energy_with_fermi_level_in_mid_gap_eV": 2.06, "growth_for_these_energies": {"favours_the_defect": "most", "chemical_potentials_from_elements_at_0_K_eV": {"Ru": -1.42}, "in_equilibrium_with": ["elemental As", "elemental Te"]}, "opposite_growth": {"chemical_potentials_from_elements_at_0_K_eV": {"Ru": 0.0}, "in_equilibrium_with": ["elemental Ru"], "adds_to_formation_energy_eV": 1.42}, "unpaired_electrons": {"+1": 1, "0": null, "-1": 1, "-2": 0}, "capture_of_a_carrier": {"charge_before": 0, "captures": "electron", "zero_phonon_line_eV": 0.83, "relaxation_energy_eV": 0.08, "mean_phonon_energy_meV": null, "huang_rhys_factor": null, "classical_barrier_to_nonradiative_capture_eV": null, "emission_peak_if_radiative_eV": 0.75, "emission_width_at_300_K_eV": 0.16}}, "ground_state": {"method": "r²SCAN", "program": "our DFT code", "energy_above_hull_meV_per_atom": 0, "magnetic_order": "none"}, "notes_on_the_results": {"notes": ["Aligned by the mean electrostatic potential, HSE06's valence-band top lies 0.35 eV below r²SCAN's, and its conduction-band bottom 0.22 eV above r²SCAN's, whose gap is 1.08 eV with the supercell's settings. These values leave out spin–orbit coupling, which narrows the ground state's gap by 0.04 eV. Unless it is said below, a deep level stays put while those edges move, so its depth changes by that edge's shift.", "At a charge of +1 the hole has a wide orbital made of the band's own states, so that hole's energy is counted from the valence-band top, and moves with it from r²SCAN to HSE06. It isn't clear whether one of its orbitals shifts with a band edge from r²SCAN to HSE06, which leaves its donor level (between 0.98 and 1.33 eV below the conduction-band bottom) unsettled.", "At a charge of 0, its 3 nearest As (at first 2.43 Å away) move about 0.05 Å outwards, and its 3 nearest Te (at first 2.67 to 2.69 Å away) move about 0.05 Å inwards. At a charge of −1, with one unpaired electron and 52% of the atoms' spin on two As and two Ru, its 3 nearest As (at first 2.43 Å away) move by under 0.05 Å on average, and its 3 nearest Te (at first 2.67 to 2.69 Å away) move about 0.05 Å inwards. At a charge of +1, with one unpaired electron, its 3 nearest As (at first 2.43 Å away) move about 0.1 Å outwards, and its 3 nearest Te (at first 2.67 to 2.69 Å away) move by under 0.05 Å on average. At a charge of −2, its 3 nearest As (at first 2.43 Å away) move about 0.05 Å inwards, and its 3 nearest Te (at first 2.67 to 2.69 Å away) move about 0.05 Å inwards.", "At a charge of 0 the defect can capture an electron from the conduction-band bottom, which frees 0.83 eV. The atoms then move, by 1.2 amu^½ Å in mass-weighted distance, and give 0.08 eV to phonons, so the emission peaks at 0.75 eV. Of that relaxation, 0.03 eV is the correction for the cell's size, mostly for the ions' polarisation beyond it. The motion and its forces are only those within the cell. They relax too little within the cell for the phonons' energy to be told from noise, but by a classical estimate the band is 0.16 eV wide at half its height at 300 K. As it came, that energy is 25 meV, for a Huang–Rhys factor of 3.4, which is only for information. The two states' parabolas cross 1.6 eV up, which is the classical barrier to capture without light. Any error in HSE06's gap passes into these energies. With so little relaxation the barrier can't be told from noise either. In our tests in GaN, this method's emission peaks were 0.15 to 0.9 eV too low.", "The spin isn't settled, since with two unpaired electrons the charge of 0 lies only about 0.04 eV higher than with none. This method has missed carriers that trap themselves on low-spin Co in its oxides, so it may miss one on Ru here, and a level near a band edge may in truth be deeper.", "These further numbers aren't settled. A state at a charge of +2 isn't counted, since a carrier is too loosely held for this method to be trusted on its energy. If it is counted, then by r²SCAN's own states, at +2, +1, 0, −1, −2, −3 and −4, (+2/+1) lies 0.13 eV above the valence-band top. A carrier in a wide orbital is counted from its band edge there, and moves with it from r²SCAN to HSE06. The energy of so spread a hole depends on the cell. At its one k-point, the perfect crystal's highest filled level lies 0.22 eV below the valence-band top.", "These numbers aren't settled, and are only for information. With the Fermi level at the valence-band top, the formation energy came out at 1.76 eV at a charge of +1. Counted from the valence-band top, the runs put the level (+1/0) at 0.31 eV.", "At a charge of −3 and −4, where it isn't stable, the last carriers may be the band's own, which only so small a cell holds near the defect. The size correction reaches 1.8 eV, so the energy at a charge of −4 is less sure. The charge −1 is stable by only 0.11 eV, which is within this method's error, so it may not be stable at all. Each charge's spin was chosen at a k-point that splits degenerate levels, and in PBEsol unless another came close there, so a higher one may be the true one.", "The remaining notes are on the crystal's structure and ground state.", "Without spin–orbit coupling, a narrow gap in r²SCAN of a compound of Sb, Te, Hg or Tl can be too wide as well as too narrow."], "on_the_method": {"known_error": "This sort of defect wasn't checked systematically, but donors' levels deeper than 0.1 eV were 0.4 eV from measured ones on average, and anion vacancies' 0.6 eV; formation energies were 0.5 eV off for Schottky and Frenkel pairs, nearly all in halides, and a like calculation of neutral oxygen vacancies was 0.8 eV off."}}, "run_times": {"this_property": ["Our DFT code, r²SCAN single point (12 atoms, 40 k-points): 11 s on 4 vCPUs (Intel Xeon 6975P-C).", "Our DFT code, HSE06 single point with band energies (12 atoms, 72 k-points, bands at 6 k-points): 6.1 min on 16 vCPUs (Intel Xeon).", "Our DFT code, r²SCAN single point with band energies (12 atoms, 80 k-points, bands at 4 k-points): 11 s on 4 vCPUs (Intel Xeon).", "Our DFT code, r²SCAN DFPT Γ-point phonons, permittivity and Born charges with their ground state (12 atoms, 96 k-points, further k-points of its own for the field's response): 6 s on one H100 GPU.", "pydefect, finite-size charge corrections, 25 runs: 2 to 3 s each on 4 vCPUs, summing to 53 s.", "Its runs, timed or not, include those on the perfect crystal, and any on an element, but not those behind its hull of competing phases."]}}